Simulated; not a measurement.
{"formula": "Au5Zn4Ga", "space_group": "P4/mmm", "property": "Bader charges", "method": {"name": "r²SCAN, with Bader's analysis of the density", "program": "our DFT code", "known_error": "In our tests on over 100 crystals, our DFT code's and VASP's mean charges of an element differed by 0.01 e in the median, and by about 0.3 e at most, in perchlorates, where our DFT code's match a calculation with all the electrons."}, "notes": ["A Bader charge is not an oxidation state: in a salt it's usually smaller, and in an alloy it also counts how the atoms share the space.", "Our own script averages the atoms' charges, and gives any maximum of the density on a bond between two like atoms of a non-metal or metalloid to those atoms.", "Electrons between the atoms, as in an electride, count as an atom's unless the density has a maximum there.", "The values leave out spin–orbit coupling."], "structure": {"cell": {"a": 3.151, "c": 16.029}, "sites": [["Au", "1a", 0, 0, 0], ["Au", "2g", 0, 0, 0.196], ["Au", "2g", 0, 0, 0.3921], ["Zn", "2h", 0.5, 0.5, 0.0976], ["Zn", "2h", 0.5, 0.5, 0.2934], ["Ga", "1d", 0.5, 0.5, 0.5]], "relaxed_in": "r²SCAN", "starting_structure": "a calculated one from the Alexandria database"}, "values": {"mean_charges_e": {"Au": -0.62, "Zn": 0.63, "Ga": 0.55}, "mean_basin_volumes_Å3": {"Au": 20.1, "Zn": 11.3, "Ga": 13.7}}, "ground_state": {"method": "r²SCAN", "program": "our DFT code", "energy_above_hull_meV_per_atom": 53, "magnetic_order": "none"}, "run_times": {"this_property": ["Our DFT code, r²SCAN single point with Bader charges (10 atoms, 576 k-points): 28 s on 4 vCPUs (AMD EPYC)."]}}